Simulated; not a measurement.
{"formula": "Cs2TlVSe4", "space_group": "I-42m", "property": "refractive index and optical absorption", "method": {"name": "r²SCAN+rVV10 by independent particles, moved to HSE06's gap, without excitons, local fields, phonons or spin–orbit coupling", "program": "dft", "known_error": "In our tests on 54 crystals with direct gaps over 1.2 eV, it missed the refractive index measured below the gap by 3% on average, while Abbe numbers were about a quarter too high, and absorption near the edge was often only half the measured."}, "notes": ["If p, d or f levels of Tl form a band edge, spin–orbit coupling mixes them, which can brighten a weak or forbidden transition, though not one that parity forbids.", "The onsets share the error of HSE06's gap. We have no test on such crystals, and in our tests on other compounds of early transition metals HSE06 was usually wider than the measured gap, mostly an edge of absorption, by 0.4 to 1.0 eV.", "Coordinates of k are in the reciprocal axes of the conventional cell.", "The remaining notes are on the crystal's structure and ground state.", "The gap in r²SCAN+rVV10 is typically 20 to 30% too narrow, by our tests."], "caution": "Some of these results are doubtful; see the notes after them.", "structure": {"cell": {"a": 8.472, "c": 7.696}, "sites": [["Cs", "4c", 0, 0.5, 0], ["Tl", "2a", 0, 0, 0], ["V", "2b", 0, 0, 0.5], ["Se", "8i", 0.1513, 0.1513, 0.3189]], "relaxed_in": "r²SCAN+rVV10", "starting_structure": "a calculated one from the Open Quantum Materials Database"}, "values": {"refractive_index_at_long_wavelengths": 2.44, "electronic_permittivity": 5.95, "refractive_index_at_589_nm": 2.86, "refractive_index_at_589_nm_by_polarisation": {"across c": 2.52, "along c": 3.46}, "birefringence_at_long_wavelengths": 0.469, "birefringence_at_589_nm": 0.942, "abbe_number": null, "onset_of_direct_absorption_at_1_per_μm_eV": 2.45, "onset_above_band_gap_eV": 0.04, "onset_of_direct_absorption_at_10_per_μm_eV": 2.47, "direct_absorption_at_589_nm_per_μm": 0, "efficiency_of_an_ideal_solar_cell_0.5_μm_thick_by_direct_absorption_percent": 13.4}, "ground_state": {"method": "r²SCAN+rVV10", "program": "dft", "energy_above_hull_meV_per_atom": 33, "magnetic_order": "none"}, "notes_on_the_results": {"notes": ["Every transition is moved up by 0.56 eV, which makes the least direct gap 2.45 eV, as in HSE06. The band gap in HSE06 is 2.41 eV, and without phonons nothing is absorbed between the two.", "The transition across r²SCAN+rVV10's least direct gap, at the zone-boundary point k = (1, 0, 0), is weak: its Kane energy 2|p|²/m is 0.40 eV, as a mean over polarisations (0.00 across c and 1.2 along c). The first transition at that point whose mean Kane energy is 1 eV or more lies 0.76 eV higher. But absorption is strong just above that gap, so the transition across the least direct gap doesn't describe the edge.", "The polarisations' onsets lie close together: their spread, from where one reaches 1 per μm to where all do, is 0.02 eV.", "Up to 9 eV, the mean ε₂, smoothed by 0.1 eV, has 6 peaks, of which the lowest in energy and the most prominent are 6.8 at 2.9 eV, 9.0 at 3.7 eV, 8.3 at 4.8 eV and 7.3 at 5.9 eV.", "The mean index rises by 0.5299 from 656 to 486 nm, for an Abbe number of 3.5, which doesn't count, since the crystal absorbs at or near those wavelengths.", "Sunlight (AM1.5G) offers 7.4 mA/cm² above the band gap of 2.41 eV, of which a film 500 nm thick on a mirror, with no reflection at its front, absorbs 6.9. With only the radiative loss of a perfect absorber with that gap, a film's efficiency would be 13.4%.", "Spin–orbit coupling, which is left out, narrows the least direct gap by 0.05 eV, and may move the onsets by as much."]}, "run_times": {"this_property": ["HSE06 single point with band energies (8 atoms, 32 k-points, bands at 2 k-points): 31 s on 16 vCPUs (Intel Xeon).", "r²SCAN+rVV10 single point with independent-particle optics (8 atoms, 4×4×4 k-mesh, 107 bands, k·p interpolation between the k-points): 78 s on 4 vCPUs (Intel Xeon).", "r²SCAN+rVV10 single point with independent-particle optics (8 atoms, 4×4×4 k-mesh, 1 k-point for the optics, 22 empty bands): 33 s on 4 vCPUs (Intel Xeon).", "Together these used 16 vCPU-minutes."]}}